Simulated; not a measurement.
{"formula": "Sr3Ga2O6", "space_group": "I4/mmm", "property": "point defect", "of": {"defect": "interstitial Ga"}, "method": {"name": "DD-RSH-CAM supercell at one k-point, with the atoms held where r²SCAN left them after a search in PBEsol, and corrected for its size", "program": "VASP 6.6.1, with our DFT code for the band gap and the permittivities, and pydefect 0.10.1 for the correction", "known_error": "This sort of defect wasn't checked systematically, but donors' levels deeper than 0.1 eV were 0.4 eV from measured ones on average, and anion vacancies' 0.2 eV."}, "notes": ["Charges from +3 to +1 were calculated, in a supercell of 99 atoms whose images lie 11.6 Å apart. There, at one mean-value k-point, away from Γ, VASP relaxed eight defect structures with PBEsol, and then, with r²SCAN, the best at each charge that the defect held. A relaxation stops, often at its first step in the second functional, once it is predicted to gain under 4 meV more in the first or 8 meV in the second, and that gain is counted. One that runs out of steps may have up to 50 meV left. The size correction (after Kumagai and Oba) uses a static permittivity of 11.2 to 17.3 by axis.", "Only its likeliest places were calculated, so a lower one may have been missed. Only the nearest neighbours are listed, so longer bonds may be left out.", "In our tests on nine oxides of Zn, Cd or main-group metals, DD-RSH-CAM's gap was always wider than the measured one, by 0.7 eV on average. So this gap may be too wide, and levels may lie nearer one edge or both than is given.", "The remaining notes are on the crystal's structure and ground state.", "The gap in r²SCAN is typically 20 to 30% too narrow, by our tests."], "caution": "Some of these results are doubtful; see the notes after them.", "structure": {"cell": {"a": 3.851, "c": 20.169}, "sites": [["Sr", "2a", 0, 0, 0], ["Sr", "4e", 0, 0, 0.1816], ["Ga", "4e", 0, 0, 0.3962], ["O", "4e", 0, 0, 0.3037], ["O", "8g", 0, 0.5, 0.0845]], "relaxed_in": "r²SCAN", "starting_structure": "a calculated one from the Open Quantum Materials Database"}, "values": {"host_band_gap_eV": 4.33, "stable_charges": null, "transition_levels": [{"charges": "+3/+1", "above_valence_band_eV": 3.87, "below_conduction_band_eV": 0.46}, {"charges": "+1/0", "above_valence_band_eV": null, "below_conduction_band_eV": null}]}, "ground_state": {"method": "r²SCAN", "program": "our DFT code", "energy_above_hull_meV_per_atom": 16, "magnetic_order": "none"}, "notes_on_the_results": {"notes": ["VASP then ran DD-RSH-CAM on three of the defect's structures and on the perfect cell, with the atoms held. Those are the states that were stable in r²SCAN or might become so, and the hybrid hasn't tested any other charge. The valence-band top is the perfect cell's highest level, moved by r²SCAN's step from its k-point to the true top, and the gap of 4.3 eV is DD-RSH-CAM's by our DFT code. DD-RSH-CAM's share of exact exchange falls from 100% at short range to 26% at long range, which is the inverse of the crystal's electronic permittivity, and is half way between at 0.3 Å.", "The study in r²SCAN has these doubts. No charge more negative than +1 was calculated. The defect may rearrange again to take more carriers, so which of those are stable isn't known. The hybrid ran only on its structures, so a level beside a charge of 0 isn't settled here either.", "As the Fermi level rises through the gap, the defect's charge seems to go from +3 to +1, then 0. (+3/+1) lies 3.87 eV above the valence-band top and 0.46 eV below the conduction-band bottom. It takes more than one electron at once (negative U), and there the charge +2 lies 0.25 eV higher by a hydrogen-like estimate. (+1/0) is shallow: no supercell had that charge, and a hydrogen-like model with a calculated band mass of 0.39 free-electron masses binds it by roughly 0.024 eV. No negative state was found to be stable in the gap.", "Counting from the valence-band top, the study from r²SCAN's energies, in HSE06's gap of 2.8 eV, has (+3/+1) at 2.53 eV; (+1/0) shallow, about 0.024 eV from the conduction-band bottom by a hydrogen-like model. That puts (+3/+1) 0.32 eV below HSE06's conduction-band bottom. Not all of that study's levels are settled.", "At a charge of +3, it has 4 O at 1.87 Å. At a charge of +1, it has 4 O at 2.08 to 2.10 Å and 2 Ga at 2.35 Å.", "No run was made at a charge of 0, so a deeper state there isn't ruled out. No run was made at a negative charge, since the search stops where PBEsol shows no level of the defect's own for more electrons, so such a state isn't ruled out."]}, "run_times": {"this_property": ["Our DFT code, r²SCAN DFPT permittivity and Born charges with their ground state (11 atoms, 100 k-points, further k-points of its own for the field's response): 11 s on 16 vCPUs (AMD EPYC).", "Our DFT code, RPA@r²SCAN dielectric matrix at one q-point with its ground state (11 atoms, 9 k-points, 1,342 empty bands, 150 eV screening cutoff): 22 s on 16 vCPUs (AMD EPYC).", "Our DFT code, DD-RSH-CAM single point (11 atoms, 72 k-points): 24 s on 16 vCPUs (AMD EPYC).", "Our DFT code, DD-RSH-CAM's screened stand-in single point with band energies (11 atoms, 72 k-points, bands at 1 k-point): 26 s on 16 vCPUs (AMD EPYC).", "Our DFT code, r²SCAN single point (11 atoms, 72 k-points): 7 s on 4 vCPUs (AMD EPYC).", "Our DFT code, HSE06 single point with band energies (11 atoms, 72 k-points, bands at 1 k-point): 27 s on 16 vCPUs (AMD EPYC).", "Our DFT code, r²SCAN single point with band energies (11 atoms, 144 k-points, bands at 4 k-points): 6 s on 4 vCPUs (AMD EPYC).", "Our DFT code, r²SCAN DFPT Γ-point phonons, permittivity and Born charges with their ground state (11 atoms, 100 k-points, further k-points of its own for the field's response): 22 s on 16 vCPUs (AMD EPYC).", "pydefect, finite-size charge corrections, 17 runs: 2 to 4 s each on 4 vCPUs, summing to 43 s.", "Its runs, timed or not, include those on the perfect crystal, and the semilocal search for the defect's structures."]}}